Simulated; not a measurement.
{"material": "amorphous In₅₄Ga₃₇Hf₉ oxide", "nominal_atomic_percent": {"Ga": 14.54, "Hf": 3.54, "In": 21.22, "O": 60.71}, "how_its_cells_were_made": "The learned potential PET-MAD-S 1.6 cooled 6 melts of about 100 atoms (starting temperature 3100 to 4000 K) at 68 to 87 K/ps, with its pressure corrected to DFT's, to 45% of their starting temperature, and then to 300 K in a few ps. VASP, in r²SCAN+rVV10 without spin, then relaxed each glass's atoms and volume at 0 K. Springs kept the hot anions from pairing. So fast a quench leaves more disorder than a real glass has, and the composition may really crystallise or unmix.", "cell": "Number 5 of 6. One cell's values scatter about the glass's.", "atoms_in_the_cell": {"Ga": 14, "Hf": 4, "In": 22, "O": 62}, "structure": {"method": "A learned potential's quench, last relaxed in r²SCAN+rVV10 by our DFT code.", "cubic_cell_side_angstrom": 10.914, "positions_angstrom": {"Ga": [[3.06, 4.92, 7.35], [7.56, 10.08, 8.73], [0.03, 5.84, 6.47], [8.53, 5.38, 8.1], [9.96, 1.9, 1.61], [2.9, 9.99, 2.66], [5.3, 4.83, 9.19], [6.52, 3.73, 6.49], [6.24, 9.45, 3.64], [2.31, 9.43, 8.43], [1.83, 2.03, 3.64], [4.14, 3.95, 0.86], [0.95, 8.82, 0.27], [1.23, 5.12, 3.85]], "Hf": [[7.42, 6.77, 3.03], [4.97, 9.99, 7.14], [3.95, 7.05, 2.12], [10.19, 3.5, 9.76]], "In": [[10.24, 8.01, 8.7], [5.93, 6.96, 6.63], [9.18, 3.75, 4.29], [6.87, 2.09, 9.42], [10.37, 0.2, 9.46], [7.14, 7.09, 10.5], [2.52, 7.59, 5.52], [4.62, 8.97, 10.67], [0.92, 10.42, 5.67], [3.73, 1.78, 6.38], [7.19, 3.7, 1.59], [0.46, 2.56, 6.62], [10.0, 5.73, 1.32], [9.42, 0.39, 3.96], [7.59, 10.56, 0.97], [2.06, 0.85, 0.37], [0.1, 8.14, 3.3], [2.08, 6.16, 10.43], [4.42, 4.59, 4.13], [4.84, 1.33, 1.64], [6.65, 1.44, 4.6], [8.54, 8.83, 5.97]], "O": [[6.64, 1.67, 0.57], [1.8, 6.16, 6.99], [5.31, 7.19, 0.58], [10.9, 4.21, 5.41], [1.29, 7.83, 9.45], [0.34, 4.97, 10.61], [3.44, 2.38, 0.3], [3.08, 5.35, 1.19], [10.15, 9.24, 10.46], [10.29, 0.93, 5.83], [1.29, 8.9, 6.98], [3.17, 0.01, 7.43], [0.11, 1.77, 3.14], [6.14, 0.26, 2.84], [2.83, 8.02, 0.61], [10.14, 9.42, 4.67], [3.05, 0.95, 2.81], [7.89, 5.88, 1.11], [9.34, 6.94, 3.17], [6.15, 0.36, 8.33], [7.21, 8.72, 2.2], [5.22, 2.99, 5.29], [7.6, 10.4, 4.78], [7.87, 2.69, 5.82], [2.88, 6.28, 3.76], [8.32, 2.15, 3.19], [9.37, 0.12, 1.83], [2.46, 3.22, 7.17], [10.79, 2.03, 8.5], [5.64, 3.32, 8.11], [0.16, 1.79, 0.09], [5.43, 6.09, 3.06], [8.35, 0.57, 9.84], [1.34, 10.11, 1.6], [0.62, 6.67, 4.79], [3.48, 5.17, 9.15], [4.41, 8.89, 3.01], [1.51, 10.49, 9.71], [1.9, 9.21, 4.13], [8.87, 6.62, 9.46], [8.24, 3.74, 9.14], [6.19, 6.34, 8.73], [2.47, 3.72, 3.9], [7.42, 5.35, 6.6], [6.85, 9.24, 10.31], [9.14, 3.35, 0.75], [4.38, 8.32, 6.08], [6.8, 8.85, 7.36], [5.08, 0.34, 5.58], [1.93, 1.34, 5.35], [6.93, 7.81, 4.8], [9.25, 9.77, 7.88], [5.74, 4.21, 10.85], [5.12, 3.36, 2.4], [3.92, 10.59, 0.75], [4.5, 5.37, 6.23], [10.32, 4.72, 7.95], [7.59, 4.74, 3.47], [4.05, 8.87, 8.73], [9.59, 7.1, 6.86], [0.45, 7.35, 1.4], [10.76, 4.52, 2.8]]}}, "density": {"method": "The volume that VASP's r²SCAN+rVV10 gave after the learned potential's quench.", "known_error": "It was 4% from the measured density (root mean square) in 45 oxide glasses and dense films.", "g_per_cm3": 6.65}, "thermal_conductivity": {"method": "Calculated by the harmonic theory of Allen and Feldman, in r²SCAN+rVV10 without spin, by our plane-wave PAW DFT code. That relaxed the cell's atoms again at its volume, to 0.003 eV/Å, and found its force constants by perturbation theory, at 500 eV and Γ. They were interpolated to 4×4×4 wavevectors, with the long-ranged forces of the Born charges. A mode's diffusivity sums its couplings to the others by the heat flux, and we gave that sum's delta function a Gaussian's standard deviation of 1 meV, which is four spacings of the lower half of the modes. The modes have Bose–Einstein statistics, and the structure is frozen at every temperature. Anharmonicity, the long free paths of sound waves, any electrons' heat and a film's interfaces are left out.", "known_error": "It usually reads low, and it failed its check on films. For about 55 bulk oxide glasses at room temperature, it gave a median 0.8 of the measured value, and 0.65 to 1.1 for eight in ten. About a quarter of those were measured as diffusivities, which we multiplied by our own heat capacities. For 19 oxide and nitride films the median was 0.8 too, but that range was 0.5 to 1.6, and it predicted the changes between one laboratory's films no better than assuming none. In–Zn and In–Ga–Zn oxides read 0.45 to 0.75, and no oxide of Hf or Zr could be checked. Other temperatures are nearly unchecked, and the cold values can be much lower still, as Si₃N₄'s was at 100 K.", "at_300_k_w_per_m_k": 0.815, "along_x_y_and_z_at_300_k_w_per_m_k": [0.841, 0.864, 0.739], "by_temperature_w_per_m_k": {"100 K": 0.455, "150 K": 0.599, "200 K": 0.698, "250 K": 0.767, "300 K": 0.815, "400 K": 0.872, "500 K": 0.904, "600 K": 0.922}}, "dielectric_response": {"method": "Perturbation theory in r²SCAN+rVV10 by our DFT code, on a shifted 2×2×2 mesh, with the ions' part from the harmonic modes at Γ. One soft mode can dominate that part in a cell.", "known_error": "These weren't themselves checked against measurements. In 356 oxide cells both constants were a median 2% above those of a method in VASP, whose static constant erred by about 25% against measured oxides. That one was 1.6 to 1.8 times too high for five of nine films with much La or Zr, and only 0.4 to 0.6 of the four highest measured constants, those of Nb₂O₅, SrTa₂O₆, LaLuO₃ and a bismuth borate.", "electronic_dielectric_constant": 4.13, "static_dielectric_constant": 15.1, "mean_born_charges_e": {"Ga": 2.96, "Hf": 4.95, "In": 3.3, "O": -2.16}}, "run_times": ["r²SCAN+rVV10 relaxation, perturbation theory with a field and Allen–Feldman sums in our DFT code (102 atoms): 767 s on 16 vCPUs (AMD EPYC)."]}